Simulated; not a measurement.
{"formula": "LaFeIn5", "space_group": "P4/mmm", "property": "relaxed structure and formation energy", "method": {"name": "r²SCAN", "program": "dft", "known_error": "On magnetic metals in our tests, it missed measured formation enthalpies by 0.08 eV per atom and volumes by 2% on average. Its competing phases and elements may have used any of our builds. Put on one zero, their energies agreed within 0.13 meV per atom in nine of ten, but about one magnetic run in fifty ended in another state."}, "notes": ["A learned potential took the relaxation's first steps, and DFT finished it. No distortion of lower symmetry was looked for, except any that an order of spins or orbitals brings, so the crystal may be unstable against one.", "The hull is built from a list of measured and predicted phases of these elements, in the same method. Most of those were relaxed by a learned potential and then loosely by DFT, which in a few left the potential's cell as it was.", "In our tests the cohesive energies of 22 transition metals missed by 0.4 eV per atom on average, and a compound carries its elements' errors in proportion.", "The states at the Fermi level are averaged over about 0.1 eV.", "A label such as In1 counts that element's sites, in the structure's order.", "The formation energy is relative to double hcp La, ferromagnetic bcc Fe and tetragonal In.", "Our list of phases has no other structure of this formula, so none was compared.", "r²SCAN puts the magnetic metals Cr, Fe and Co too low in energy beside many of their compounds, so one that has been made can seem unstable, most of all where that element is among its competing phases. In our tests, the formation energies of CoSb, Co₂P, Zr₂Co, HfCo₂, FeGe, FeSi and Cr₃Si lay about 0.1 to 0.2 eV per atom above measured ones, but those of Pt's alloys with Cr or Fe (CrPt₃, FePt, FePt₃ and Fe₃Pt) lay about as far below.", "r²SCAN can give a metal moments that are too large, or that the real one lacks, and can choose the wrong order."], "values": {"formation_energy_eV_per_atom": -0.31, "energy_above_hull_meV_per_atom": 39, "cohesive_energy_eV_per_atom": 3.25, "band_gap_eV": 0.0, "states_at_fermi_level_per_eV_per_atom": 0.35, "unenhanced_sommerfeld_coefficient_mJ_per_K2_per_mol_of_atoms": 0.82, "density_g_per_cm3": 7.47, "volume_Å3_per_atom": 24.42, "magnetic_order": "antiferromagnetic", "kind_of_order_is_decided_in_this_method": true, "net_moment_μB_per_formula_unit": 0.0, "dimensions_of_bonding": 3, "is_polar": false, "nearest_neighbours_Å": {"Fe–In": 2.77, "La–In": 3.33}, "neighbours": {"La": "12 In (4 at 3.33 and 8 at 3.35 Å) [cuboctahedron]", "Fe": "8 In at 2.77 Å [cube]", "In1": "4 La at 3.33 Å and 8 In at 3.35 Å [cuboctahedron]", "In2": "2 Fe at 2.77 Å, 7 In (1 at 2.95, 4 at 3.33 and 2 at 3.35 Å) and 2 La at 3.35 Å"}, "shortest_distances_of_other_pairs_Å": {"La–Fe": 3.86}, "lowest_mixture_of_other_formulas": [{"formula": "LaIn6", "space_group": "P4/nbm", "share_of_atoms": 0.667, "formation_energy_eV_per_atom": -0.353, "structure_is_by_analogy": true}, {"formula": "LaIn3", "space_group": "P6_3/mmc", "share_of_atoms": 0.191, "formation_energy_eV_per_atom": -0.598, "structure_is_by_analogy": true}, {"formula": "Fe", "share_of_atoms": 0.143}], "energy_above_that_mixture_meV_per_atom": 39}, "structure": {"cell": {"a": 4.702, "c": 7.73}, "sites": [["La", "1a", 0, 0, 0], ["Fe", "1b", 0, 0, 0.5], ["In", "1c", 0.5, 0.5, 0], ["In", "4i", 0, 0.5, 0.3094]], "relaxed_in": "r²SCAN", "before_relaxation": {"source": "a calculated one from the Alexandria database", "space_group": "P4/mmm", "cell": {"a": 4.704, "c": 7.72}, "sites": [["La", "1a", 0, 0, 0], ["Fe", "1b", 0, 0, 0.5], ["In", "1c", 0.5, 0.5, 0], ["In", "4i", 0, 0.5, 0.3105]]}}, "notes_on_the_results": {"notes": ["The relaxed crystal is itself among the listed phases, one built by analogy with a form of LaCoIn₅."]}, "run_times": {"relaxation_and_ground_state": ["The learned potential PET-OMat, first guess at the structure, which DFT may not use (7 atoms): 6 s on 4 vCPUs (AMD EPYC).", "r²SCAN single point, 9 runs: from 7 s (7 atoms, 192 k-points, light settings) to 29 s (7 atoms, 512 k-points, spin-polarised) on 4 vCPUs (AMD EPYC), summing to 2.7 min.", "r²SCAN single point, 2 runs (14 atoms, spin-polarised): 13 s (128 k-points, light settings) and 14 s (256 k-points) on 16 vCPUs (AMD EPYC).", "r²SCAN relaxation (7 atoms, 216 k-points, spin-polarised, 4 steps): 12 s on 16 vCPUs (AMD EPYC).", "r²SCAN single point with band energies (14 atoms, 256 k-points, bands at 70 k-points, spin-polarised): 30 s on 16 vCPUs (AMD EPYC).", "Together these used 30 vCPU-minutes."]}}